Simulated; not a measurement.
{"formula": "SrBiMnFeO6", "space_group": "R3", "property": "electric field gradients and quadrupole couplings", "method": {"name": "r²SCAN+U (U = 1.7 eV on Mn and 2.5 eV on Fe)", "program": "dft", "known_error": "In our tests on 74 crystals, none a known magnet or with a U, 83 quadrupole couplings lay typically 10% from the measured ones, but small ones can be far off, and in four salts with nearly degenerate d orbitals Fe's Mössbauer splittings were mostly 1.6 to 3 times too large."}, "notes": ["The gradients are for atoms at rest. Vzz is the tensor's principal value of largest size. A coupling is the size of eQVzz/h, for the isotope's tabulated quadrupole moment Q (Stone, IAEA, INDC(NDS)-0833, 2021, and for Bi arXiv:2503.19488). A site's number counts its element's sites in the structure's order. The gradients are calculated with harder PAW data than usual, which can change the gradients at elements other than Bi by about a tenth.", "Spin–orbit coupling is left out, which can move the gradients at and beside Bi. In our tests it moved some heavy elements' by next to nothing, and Bi's in Bi₂Se₃ by over half.", "The gradients are those of the magnetic state, whose order, uneven filling of the orbitals or slight distortion can give a site a gradient or an asymmetry that the structure's symmetry forbids. Where it makes a site's atoms differ, the largest is given. An NQR line leaves out the hyperfine field of that order, which would split it.", "The remaining notes are on the crystal's structure and ground state.", "In our tests on oxides, the gap in r²SCAN with a U missed measured ones by 0.5 eV on average, and was about as often too wide as too narrow.", "r²SCAN+U can choose the wrong magnetic order, or give one to a crystal that really has none."], "caution": "Some of these results are doubtful; see the notes after them.", "values": {"sites": {"Sr": {"Vzz_1e21_V_per_m2": 2.37, "asymmetry": 0.0, "isotope": "87Sr", "quadrupole_coupling_size_MHz": 17.5, "highest_NQR_line_MHz": 2.92}, "Bi": {"Vzz_1e21_V_per_m2": -18.7, "asymmetry": 0.0, "Vzz_axis": "along c", "isotope": "209Bi", "quadrupole_coupling_size_MHz": 191, "highest_NQR_line_MHz": 31.8}, "Mn": {"Vzz_1e21_V_per_m2": -0.2, "asymmetry": 0.0, "isotope": "55Mn", "quadrupole_coupling_size_MHz": 1.62, "highest_NQR_line_MHz": 0.486}, "Fe": {"Vzz_1e21_V_per_m2": 1.69, "asymmetry": 0.0}, "O1": {"Vzz_1e21_V_per_m2": -7.08, "asymmetry": 0.88, "isotope": "17O", "quadrupole_coupling_size_MHz": 4.38, "highest_NQR_line_MHz": 1.18}, "O2": {"Vzz_1e21_V_per_m2": 7.77, "asymmetry": 0.6, "isotope": "17O", "quadrupole_coupling_size_MHz": 4.81, "highest_NQR_line_MHz": 1.36}}}, "structure": {"cell": {"a": 5.507, "c": 13.349}, "sites": [["Sr", "3a", 0, 0, 0], ["Bi", "3a", 0, 0, 0.4788], ["Mn", "3a", 0, 0, 0.2518], ["Fe", "3a", 0, 0, 0.7533], ["O", "9b", 0.0214, 0.554, 1.0109], ["O", "9b", 0.1139, 0.3425, 0.8399]], "relaxed_in": "r²SCAN+U (U = 1.7 eV on Mn and 2.5 eV on Fe)", "starting_structure": "a calculated one from the Materials Project"}, "ground_state": {"method": "r²SCAN+U", "program": "dft", "energy_above_hull_meV_per_atom": 8, "magnetic_order": "ferromagnetic"}, "notes_on_the_results": {"notes": ["By Löwdin's projections, Bi's p orbital along the axis of Vzz holds 0.56 electrons, and the two across it 0.52 each on average. These counts move charge from anions to cations, so they compare only between sites with like neighbours, and to about 0.03 electron. In our tests an imbalance of under 0.2 electron followed the gradient poorly.", "Where the asymmetry is near 1, Vzz's sign and axis say little."]}, "run_times": {"this_property": ["r²SCAN+U single point with electric field gradients (10 atoms, 8×8×8 k-mesh, spin-polarised, 800 eV cutoff): 42 s on 16 vCPUs (AMD EPYC).", "r²SCAN+U single point (10 atoms, 8×8×8 k-mesh, spin-polarised): 35 s on 16 vCPUs (AMD EPYC).", "Together these used 21 vCPU-minutes."]}}